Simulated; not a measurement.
{"formula": "Mg2OSe", "space_group": "Pmmn", "property": "point defect", "of": {"defect": "N on O's site"}, "method": {"name": "r²SCAN supercell at one k-point, searched from several starting structures in PBEsol, relaxed in VASP, given its energies by single points in our DFT code, corrected for its size, and set against HSE06's band edges", "program": "VASP 6.6.1 for the supercells' structures, with our DFT code for their energies, our DFT code for the band edges and the permittivity, and pydefect 0.10.1 for the correction", "known_error": "Twenty-four acceptors' levels were 0.26 eV from measured ones on average, and mostly too deep, and localised holes were up to 0.8 eV too deep; formation energies were 0.5 eV off for Schottky and Frenkel pairs, nearly all in halides, and a like calculation of neutral oxygen vacancies was 0.8 eV off. All those tests but the oxygen vacancies' had VASP's energies for the supercells, and not our DFT code's. The cells weren't relaxed again in our DFT code, which would usually change the energies only slightly. A capture's relaxation and emission peak are more sensitive to that."}, "notes": ["Charges from +1 to −1 were calculated, in a supercell of 64 atoms whose images lie 10.9 Å apart. There, at one mean-value k-point, away from Γ, VASP relaxed nine defect structures with PBEsol, and then, with r²SCAN, the best at each charge that the defect held. A relaxation stops, often at its first step in the second functional, once it is predicted to gain under 4 meV more in the first or 8 meV in the second, and that gain is counted. One that runs out of steps may have up to 50 meV left. The size correction (after Kumagai and Oba) uses a static permittivity of 12.6 to 15.2 by axis.", "Aligned by the mean electrostatic potential, HSE06's valence-band top lies 0.36 eV below r²SCAN's, and its conduction-band bottom 0.12 eV below r²SCAN's, whose gap is 3.33 eV with the supercell's settings. Unless it is said below, a deep level stays put while those edges move, so its depth changes by that edge's shift.", "The remaining notes are on the crystal's structure and ground state.", "The gap in r²SCAN is typically 20 to 30% too narrow, by our tests."], "caution": "Some of these results are doubtful; see the notes after them.", "values": {"host_band_gap_eV": 3.57, "stable_charges": null, "transition_levels": [{"charges": "+1/0", "above_valence_band_eV": null, "below_conduction_band_eV": null}, {"charges": "0/-1", "above_valence_band_eV": null, "below_conduction_band_eV": null}], "formation_energy_with_fermi_level_at_valence_band_top_eV": {"+1": null, "0": 1.18, "-1": 2.25}, "formation_energy_with_fermi_level_in_mid_gap_eV": 0.46, "growth_for_these_energies": {"favours_the_defect": "most", "chemical_potentials_from_elements_at_0_K_eV": {"N": -1.03, "O": -5.1}, "in_equilibrium_with": ["the phases into which the crystal would decompose, in its place", "N₂ gas at 1000 K and 1 bar", "solid MgO from the Materials Project", "solid Mg₃N₂ from the Materials Project"]}, "unpaired_electrons": {"+1": null, "0": 1, "-1": 0}, "capture_of_a_carrier": {"charge_before": 0, "captures": "electron", "zero_phonon_line_eV": 2.5, "relaxation_energy_eV": 0.74, "mean_phonon_energy_meV": 50, "huang_rhys_factor": 14.8, "classical_barrier_to_nonradiative_capture_eV": 1.05, "emission_peak_if_radiative_eV": 1.76, "emission_width_at_300_K_eV": 0.53}}, "structure": {"origin_choice": 2, "cell": {"a": 3.684, "b": 4.047, "c": 8.092}, "sites": [["Mg", "2a", 0.25, 0.25, 0.1697], ["Mg", "2b", 0.25, 0.75, 0.4538], ["O", "2a", 0.25, 0.25, 0.4237], ["Se", "2a", 0.25, 0.25, 0.8339]], "relaxed_in": "r²SCAN", "starting_structure": "a calculated one from the Alexandria database"}, "ground_state": {"method": "r²SCAN", "program": "our DFT code", "energy_above_hull_meV_per_atom": 71, "magnetic_order": "none"}, "notes_on_the_results": {"notes": ["The formation energies and levels are from single points in our DFT code with r²SCAN, at the same k-point, on the structures that VASP relaxed: the perfect cell's and the defect's at charges of +1, 0 and −1, and also as the trapped hole distorts it. The elements' energies are our DFT code's too, as the chemical potentials are. The structures, the spins, the orbitals that decide which states count and the relaxation that follows a capture are VASP's. So are r²SCAN's own gap and band edges above.", "The level (+1/0) isn't settled, since if the localised hole comes out too deep, it comes out too near the valence band. At the level (0/−1) the hole is localised on a single N (one with 5 Mg neighbours). Its energy is taken from the orbital that it empties, in the distorted cell with that orbital filled, since r²SCAN would spread it out, and moves with the valence-band top from r²SCAN to HSE06.", "At a charge of −1, it has 5 Mg at 2.00 to 2.04 Å, where O had 5 Mg at 2.04 to 2.09 Å. At a charge of +1, it has 1 Se at 2.02 Å and 4 Mg at 2.06 Å, where O had 5 Mg at 2.04 to 2.09 Å (of which 1 Mg is now 3.15 Å away), and lies 0.8 Å off the site. At a charge of 0 the defect has the localised hole. 59% of its orbital is on one N, with 14% on one Se nearby. The N's 5 bonds to Mg, of 2.00 to 2.04 Å, lengthen by between 0.03 and 0.15 Å.", "These energies put the crystal 71 meV per atom above its competing phases of other formulas, so it is taken as level with them, which narrows the chemical potentials' range or fixes them.", "At a charge of 0 the defect can capture an electron from the conduction-band bottom, which frees 2.50 eV. The atoms then move, by 2.2 amu^½ Å in mass-weighted distance, and give 0.74 eV to phonons, so the emission peaks at 1.76 eV. Of that relaxation, 0.28 eV is the correction for the cell's size, mostly for the ions' polarisation beyond it. The motion and its forces are only those within the cell. By the forces that set off that motion, the phonons' mean energy is 50 meV, and so the Huang–Rhys factor is 15. That makes the band 0.45 eV wide at half its height in the cold, and 0.53 eV at 300 K. The two states' parabolas cross 1.0 eV up, which is the classical barrier to capture without light. Any error in HSE06's gap passes into these energies. Stiff modes rule the phonons' mean energy, so the Huang–Rhys factor is a lower bound. In our tests in GaN, this method's emission peaks were 0.15 to 0.9 eV too low.", "N₂ and O₂ are taken as no richer than at 1000 K and 1 bar, and all else is at 0 K. With the Fermi level less than 1.33 eV below the conduction-band bottom its energy is below zero, so it would form until it had pushed the Fermi level back. No growth is in equilibrium with so unstable a crystal. Its own atoms' chemical potentials are on average 0.07 eV higher than those that are used, and one element's may be many times that, which would shift the formation energies, but not the levels.", "Only the nearest neighbours are listed, so longer bonds may be left out. HSE06 often makes so wide a gap too narrow, by a few tenths of an eV or, in the widest, by over 2 eV, so levels may lie further from one edge or both than is given, and one just inside the true gap may be missed. The edges' error also passes into the formation energies of charged states, and of those with a shallow or localised carrier.", "With two or more holes, this defect may have a lower structure than the search found, since the atoms around it can then bond or move in more ways than were tried. So the values that this is likeliest to change aren't given, and the others are for the structures that were found."]}, "run_times": {"this_property": ["Our DFT code, r²SCAN single point (8 atoms, 72 k-points): 5 s on 4 vCPUs (Intel Xeon 6975P-C).", "Our DFT code, HSE06 single point with band energies (8 atoms, 75 k-points, bands at 3 k-points): 28 s on 16 vCPUs (Intel Xeon).", "Our DFT code, r²SCAN single point with band energies (8 atoms, 160 k-points, bands at 4 k-points): 5 s on 4 vCPUs (AMD EPYC 9R45).", "Our DFT code, r²SCAN DFPT Γ-point phonons, permittivity and Born charges with their ground state (8 atoms, 72 k-points, 500-point k-mesh for the density and further k-points of its own for the field's response): 26 s on 16 vCPUs (AMD EPYC).", "pydefect, finite-size charge corrections, 16 runs: 2 to 4 s each on 4 vCPUs, summing to 43 s.", "Our DFT code, r²SCAN single point, 5 runs (64 atoms, 1 k-point): from 39 s (charged cell) to 93 s (spin-polarised) on 4 vCPUs (Intel Xeon), summing to 4.4 min.", "Our DFT code, r²SCAN single point with band energies (8 atoms, 160 k-points, bands at 18 k-points): 15 s on 4 vCPUs (Intel Xeon).", "Its runs, timed or not, include those on the perfect crystal, and any on an element, but not those behind its hull of competing phases."]}}